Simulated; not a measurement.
{"step": "Ru(CH2CHCHCH2)(PhEt)* + O* → Ru(cyclo[C(CHCH3)CHCHCHCHCH])(CH2CHCHCH2)* + OH*", "abbreviations": {"PhEt": "ethylbenzene, C8H10"}, "face": "Ru(0001)", "about": "Part of a network of reactions for the thermal atomic layer deposition of Ru on itself. The slab was cut from the crystal at rev-vdW-DF2's lattice (a = 2.711, c = 4.276 Å), and is 6.4 Å thick, with its lowest 50% of atoms held. In rev-vdW-DF2's tests of this slab with Cl, CO and an adatom, a finer k-mesh than the energies' moved an energy of adsorption by up to 0.01 eV (0.5%), a wider cell (where the site was the same) by 0.01 eV (0.6%), and more held layers by 0.07 eV (3.3%), where the percentages are of those energies' mean size.", "method": "Plane-wave PAW DFT in our DFT code. rev-vdW-DF2 made the structures and vibrations, from starts that learned potentials proposed, and r²SCAN+rVV10, optB88-vdW and RPBE are single points on those structures. optB88-vdW is close kin to rev-vdW-DF2, so their agreement shows little, and RPBE has no dispersion, so it binds large fragments too weakly. A star marks what is adsorbed. Each fragment is alone in its cell on a clean face, where a film that grows is crowded and rough. Energies are electronic, with no zero-point energy unless they say so. The slab is Ru100, with its lowest 50 atoms held, in a cell of 1.59 nm² by 25 Å, with a dipole correction. Its k-mesh is 2×2 shifted for structures and 3×3 shifted for energies, which are extrapolated from a Gaussian smearing of 0.2 eV. Each energy had a search for lower electronic states. rev-vdW-DF2's also tested for a magnet, and the other methods have spin only where it found one. Wavenumbers are with the slab held still, so by the reduced mass the stretch of a bond to one of its atoms is too low, by up to about half where that atom is much the lighter. Reactants and products are each at their lowest found, and apart, from runs that aren't among those timed here. For a metal complex that any cycle doses, a whole silane, H2, O2, O3 and N2O, that is only among the forms in which it lands from the gas. Atoms count as bonded within 1.22 times the sum of their covalent radii plus 0.1 Å, and hollows of different stacking aren't told apart.", "search": "The learned potential PET-MAD began 18 scans and 40 guesses with the bonds half made, and refined the lowest, which it also tried at 24 other places. Another learned potential climbed from 32 copies of the lowest tops. A second search began from a low pose of Ru(CH2CHCHCH2)(PhEt)* that DFT had relaxed. DFT tried 3 of the lowest paths, and a lower one may exist. Moves between sites and conformers are taken to be faster than the step. One calculator jumped between all these structures, which is the likely cause of any warning on its trajectory's energy.", "known_errors": ["Against 15 barriers of small molecules on Ru, Rh, Ir and NiAl, derived from measurements (three are those of functionals that match molecular beams, one of them RPBE), the mean absolute error was 0.41 eV (46% of the mean size) in rev-vdW-DF2, 0.50 (55%) in r²SCAN+rVV10, 0.35 (39%) in optB88-vdW and 0.16 (18%) in RPBE. On average rev-vdW-DF2 put the 7 from the gas 0.56 eV (77%) too low, the 5 splittings on the surface 0.29 eV (31%) too low and the 3 recombinations 0.28 eV (22%) too high. In rev-vdW-DF2, 29 differences between them of over 0.2 eV (0.87 on average) were 58% off, and 86% had the right sign. So rev-vdW-DF2 missed our pass mark (0.2 eV and 25%, with differences under 50% off and 85% right in sign). RPBE met it. Trends between faces are barely tested. No measured case had a halogen, a precursor or a large ligand, or was on Mo or a silicide.", "In all 26 whole reactions that were checked against tabulated enthalpies (of metal halides, carbonyls and RuO₄), all four methods put the way from the gaseous precursor to the film too far uphill, by a mean 1.6 to 1.9 eV a molecule (47% to 57% of the mean size). Their spread doesn't show this error, and how it's shared among the steps is unknown.", "A random 162 steps were searched again on PET-MAD alone, about three times as hard and from another seed. In rev-vdW-DF2 its top was over 0.1 eV lower (about 14% of a typical barrier) in 24, and that much higher in 11. Only 10 of the lower ones were converged saddles that lead to the products, and those were at most 0.5 eV lower.", "As a test of the program alone, VASP made r²SCAN+rVV10 single points on the same structures for 1099 steps of smaller fragments without spin. Its barriers differed from our DFT code's by a mean 0.004 eV (0.6% of their mean size), and by at most 0.03."], "outcome": "The top is a saddle that was converged on DFT's forces, with a negative curvature along its mode. DFT relaxations from its two sides gave the structures before and after it. Those could stop at 0.05 eV/Å, so either may be a shelf and no true minimum.", "top_above_the_reactants_eV": {"rev-vdW-DF2": 1.74, "r²SCAN+rVV10": 1.83, "optB88-vdW": 1.69, "RPBE": 1.74, "range": "0.14 eV, 8% of their mean size (0.14 eV without RPBE)"}, "reaction_energy_eV": {"rev-vdW-DF2": -0.35, "r²SCAN+rVV10": -0.51, "optB88-vdW": -0.21, "RPBE": 0.35, "range": "0.86 eV, 242% of their mean size (0.30 eV without RPBE)", "signs": "differ, but only by RPBE's"}, "rates": {"about": "By transition-state theory, at kT/h over the highest in free energy of the top and the two sides, with no tunnelling, diffusion or count of equivalent paths. Where two fragments meet, a constant is per site, and is to be multiplied by both coverages. The adsorbate's atoms vibrate harmonically on a rigid slab, with imaginary modes and those under 50 cm⁻¹ raised to that, which understates the entropy of what is loosely bound.", "°C": [200, 300, 400], "forward": {"rev-vdW-DF2_zero_point_change_to_the_top_eV": -0.1, "rev-vdW-DF2_prefactor_over_the_top_at_300_°C_per_s": "1.7e+12", "log10_rate_constant_per_s": {"rev-vdW-DF2": [-5.3, -2.2, 0.0], "r²SCAN+rVV10": [-6.3, -3.0, -0.7], "optB88-vdW": [-4.8, -1.8, 0.3], "RPBE": [-5.4, -2.3, -0.1], "range": [1.5, 1.2, 1.0], "range_without_RPBE": [1.5, 1.2, 1.0]}}, "backward": {"rev-vdW-DF2_zero_point_change_to_the_top_eV": 0.0, "rev-vdW-DF2_prefactor_over_the_top_at_300_°C_per_s": "9.3e+12", "log10_rate_constant_per_s": {"rev-vdW-DF2": [-9.3, -5.4, -2.7], "r²SCAN+rVV10": [-11.9, -7.6, -4.6], "optB88-vdW": [-7.2, -3.7, -1.3], "RPBE": [-1.9, 0.7, 2.5], "range": [10.0, 8.3, 7.1], "range_without_RPBE": [4.7, 3.9, 3.3]}}}, "in_rev-vdW-DF2": {"apart": {"Ru(CH2CHCHCH2)(PhEt)*": "Ru to 3 Ru; C to 1 Ru (×6)", "O*": "O to 3 Ru", "Ru(cyclo[C(CHCH3)CHCHCHCHCH])(CH2CHCHCH2)*": "Ru to 4 Ru; C to 1 Ru (×9); C to 2 Ru", "OH*": "O to 3 Ru"}, "along_the_path": {"before": {"eV_against_the_top_on_the_structures_mesh": -0.77, "parting_C16–H18_Å": 1.1, "forming_H18–O30_Å": 2.37, "bonded": "Ru to 3 Ru; C to 1 Ru (×2); C to 2 Ru; O to 3 Ru"}, "top": {"eV_against_the_top_on_the_structures_mesh": 0.0, "parting_C16–H18_Å": 1.5, "forming_H18–O30_Å": 1.12, "bonded": "Ru to 3 Ru; C to 1 Ru (×2); C to 3 Ru; O to 3 Ru"}, "after": {"eV_against_the_top_on_the_structures_mesh": -0.01, "parting_C16–H18_Å": 1.72, "forming_H18–O30_Å": 1.03, "bonded": "Ru to 3 Ru; C to 1 Ru (×2); C to 3 Ru; O to 3 Ru"}}, "at_the_top": {"bonds_to_the_slab_Å": {"Ru1–Ru(s)": [2.52, 2.64, 2.96], "C24–Ru(s)": [2.19], "C26–Ru(s)": [2.4, 2.5, 2.53], "C28–Ru(s)": [2.22], "O30–Ru(s)": [2.08, 2.09, 2.1]}, "own_bonds_Å": {"Ru1–C2": 2.28, "Ru1–C5": 2.21, "C2–C5": 1.42, "Ru1–C7": 2.17, "C5–C7": 1.42, "Ru1–C9": 2.21, "C7–C9": 1.43, "C12–C16": 1.51, "C16–C19": 1.4, "Ru1–C20": 2.21, "C19–C20": 1.46, "Ru1–C22": 2.38, "C20–C22": 1.44, "C22–C24": 1.47, "C24–C26": 1.45, "C19–C28": 1.46, "C26–C28": 1.45}, "bader_charge_e": -0.9, "bader_charges_e": {"Ru1": 0.41, "C2": -0.14, "C5": -0.08, "C7": -0.09, "C9": -0.15, "C12": 0.03, "C16": -0.13, "C19": 0.0, "C20": -0.1, "C22": -0.1, "C24": -0.11, "C26": -0.17, "C28": -0.12, "O30": -1.01}, "work_function_eV": {"clean": 5.29, "with_it": 4.22}, "d_band_centre_of_the_bonded_atoms_when_clean_eV": -1.46, "largest_move_of_a_slab_atom_Å": 0.14, "wavenumbers_cm-1": "567i 41 64 77 83 108 114 129 133 141 170 200 235 243 273 291 309 311 323 359 365 394 424 425 454 479 516 536 556 584 619 660 725 732 740 754 817 820 843 862 886 888 906 909 929 937 939 958 996 1000 1036 1041 1045 1068 1081 1097 1147 1162 1192 1197 1263 1271 1307 1322 1356 1358 1364 1378 1393 1423 1435 1440 1445 1446 1561 2643 2907 2962 2970 2974 2977 3001 3002 3023 3044 3045 3056 3071 3077 3088", "structure_Å": "Ru1 0.00 0.00 2.17; C2 -2.17 0.10 2.84; H3 -2.85 -0.75 2.73; H4 -2.60 1.05 2.51; C5 -1.29 0.09 3.96; H6 -1.29 -0.72 4.69; C7 -0.29 1.10 4.02; H8 0.48 1.04 4.79; C9 -0.19 2.05 2.96; H10 0.68 2.71 2.96; H11 -1.10 2.53 2.57; C12 -0.13 -3.43 4.64; H13 -0.93 -2.80 4.22; H14 -0.58 -4.39 4.91; H15 0.22 -2.95 5.57; C16 0.99 -3.63 3.65; H17 1.49 -4.61 3.65; H18 0.25 -3.98 2.40; C19 1.71 -2.58 3.07; C20 1.43 -1.18 3.37; H21 1.00 -1.04 4.37; C22 2.28 -0.14 2.86; H23 2.32 0.80 3.42; C24 3.55 -0.46 2.18; H25 4.39 0.16 2.51; C26 3.84 -1.86 1.93; H27 4.92 -2.17 2.03; C28 2.86 -2.89 2.23; H29 3.27 -3.90 2.38; O30 -0.14 -4.19 1.37; Ru(s) -1.52 -0.29 0.03; Ru(s) 1.22 -0.29 -0.02; Ru(s) -0.15 2.06 0.04; Ru(s) 3.87 -0.26 0.02; Ru(s) 5.30 -2.63 0.02; Ru(s) 2.58 -2.65 0.05; Ru(s) -1.57 -5.00 0.05; Ru(s) 1.23 -5.01 0.02; Ru(s) -0.18 -2.53 0.11"}}, "notes": ["Whatever has over nine atoms other than H is in a wider cell than the rest. Each energy is taken against its own cell's clean slab."], "doubts": ["Some of these results are doubtful; see the notes after them."], "notes_on_the_results": {"doubts": ["Ru(CH2CHCHCH2)(PhEt)* is 0.16 eV higher in rev-vdW-DF2 in the lowest pose found with no bond past the usual limit.", "Ru(cyclo[C(CHCH3)CHCHCHCHCH])(CH2CHCHCH2)* has a ring that lies on the slab, and holds its Ru by only one carbon, so it's well on the way to splitting."]}, "run_times": ["a search for a fragment's poses with the learned potential PET-MAD (129 atoms): 1,349 s on 16 vCPUs (AMD EPYC).", "a search for a step's saddles with the learned potential PET-MAD, 2 runs (130 atoms): 2,526 to 3,164 s each on 16 vCPUs (AMD EPYC, Intel Xeon).", "rev-vdW-DF2 search for a saddle and its ends in our DFT code, with the learned potential PET-MAD choosing the steps, 3 runs (130 atoms): 1,474 to 6,560 s each on 16 vCPUs (AMD EPYC, Intel Xeon).", "rev-vdW-DF2 relaxation of a slab in our DFT code (100 atoms): 82 s on 16 vCPUs (AMD EPYC).", "rev-vdW-DF2 single point on a slab in our DFT code, with a search for lower electronic states, 3 runs (100 to 130 atoms): 47 to 1,301 s each on 16 vCPUs (AMD EPYC).", "r²SCAN+rVV10 single point on a slab in our DFT code, with a search for lower electronic states, 2 runs (100 to 130 atoms): 266 to 699 s each on 16 vCPUs (AMD EPYC).", "optB88-vdW single point on a slab in our DFT code, with a search for lower electronic states, 2 runs (100 to 130 atoms): 78 to 162 s each on 16 vCPUs (AMD EPYC).", "RPBE single point on a slab in our DFT code, with a search for lower electronic states, 2 runs (100 to 130 atoms): 54 to 93 s each on 16 vCPUs (AMD EPYC).", "searches for saddles and their ends with a learned potential, and not DFT (130 atoms): 22 s on one shared H100.", "rev-vdW-DF2 force constants of an adsorbate by finite differences in our DFT code, 5 runs (130 atoms): 2,063 to 2,416 s each on 16 vCPUs (AMD EPYC, Intel Xeon)."]}